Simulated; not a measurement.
{"formula": "Cd0.938Ti0.062S", "space_group": "P6_3mc", "property": "random alloy", "of": {"alloy": "Cd1-xTixS", "x": 0.062}, "method": {"name": "r²SCAN+rVV10 on a special quasirandom cell of 64 atoms, at 0 K and without the entropy of mixing", "program": "The DFT code, and icet 4.0 for the arrangement", "known_error": "We have no test on such alloys, and in our tests on eight alloys of two metals, the mixing energy missed the measured or fitted one by 17 meV per atom on average, and by 48 in Cu–Au."}, "notes": ["In our tests two codes' mixing energies differed by up to 1.3 meV per atom, which here would be 0.04 eV in the interaction parameter.", "In our tests on metals, r²SCAN made strong magnets' moments 14% too large on average, and gave moments to many that have no magnetic order, which can also shift a mixing energy.", "Without a U, r²SCAN's gap in a compound with moments on an open d shell can be several times too narrow, or missing.", "The cell holds only 2 Ti atoms, so it is a rough stand-in for a random alloy.", "The distances are means over each shared site's 4 nearest atoms.", "The formation energy is relative to hcp Cd, ω-Ti (lower in r²SCAN+rVV10 than its usual form) and orthorhombic S₈."], "caution": "Some of these results are doubtful; see the notes after them.", "values": {"mixing_energy_meV_per_atom": 21.0, "interaction_parameter_eV_per_shared_site": 0.716, "formation_energy_eV_per_atom": -0.8, "net_spin_moment_μB_per_atom": 0.06, "mean_sizes_of_spin_moments_in_atomic_spheres_μB": {"Ti": 1.37}, "density_g_per_cm3": 4.68, "volume_Å3_per_atom": 24.94, "volume_above_vegards_law_percent": 1.4, "mean_nearest_neighbour_distances_Å": {"Cd–S": 2.54, "Ti–S": 2.46}}, "structure": {"cell": {"a": 4.138, "c": 6.728}, "sites": [[{"Cd": 0.938, "Ti": 0.062}, "2b", "1/3", "2/3", 0], ["S", "2b", "1/3", "2/3", 0.3768]], "relaxed_in": "r²SCAN+rVV10", "starting_structure": "one between the relaxed CdS and TiS, both begun in the structure of CdS, which is a measured one from the Crystallography Open Database"}, "ground_state": {"method": "r²SCAN+rVV10", "program": "dft", "energy_above_hull_meV_per_atom": 43}, "notes_on_the_results": {"notes": ["Those differ slightly, which adds to the error of any difference between the runs, and can by itself fail a check.", "The cell has no gap in r²SCAN+rVV10, so HSE06 wasn't run.", "TiS relaxes far from this structure, into space group P6_3/mmc, and the mixing energy and Vegard's law are taken from that form.", "By a learned potential, TiS would distort in this structure and gain 1 meV per atom. Its energy and volume leave that out, while the alloy's cell was free to distort, so the mixing energy may be too low, and the departure from Vegard's law may be the distortion's.", "Among measured and predicted phases the hull is of CdS (P6_3mc) and TiS (P-6m2), and lies 22 meV per atom below those end members.", "The mixing energy takes the end members on the cell's own k-points, and would be 21.0 meV per atom with them on their usual meshes. In our tests on small cells of metals, the k-points left errors of up to 4 meV per atom in the mixing energy.", "Neither end member was found to have moments, and the cell was started with parallel spins on Ti. Another cell, which was started without spin, gave a mixing energy of 38.8 meV per atom, at x = 0.0625. No other start was tried, so a lower state may exist.", "The structure is the supercell's average, in CdS's symmetry, and the atoms lie up to 0.09 Å from its sites. A learned potential took the relaxation's first steps, and DFT finished it."]}, "run_times": {"this_property": ["r²SCAN+rVV10 single point, 2 runs (4 atoms): 6 s (144 k-points, spin-polarised) and 7 s (486 k-points) on 4 vCPUs (AMD EPYC).", "r²SCAN+rVV10 relaxation (4 atoms, 144 k-points, 5 steps): 4 s on 4 vCPUs (AMD EPYC 9R45).", "r²SCAN+rVV10 single point with band energies, 2 runs (4 atoms, 144 k-points): 6 s (bands at 3 k-points) and 7 s (bands at 64 k-points) on 4 vCPUs (AMD EPYC).", "The learned potential PET-MAD, first guess at the structure, which DFT may not use (4 atoms): 12 s on 4 vCPUs (AMD EPYC).", "r²SCAN+rVV10 single point, 19 runs: from 6 s (4 atoms, 147 k-points, spin-polarised) to 17 s (4 atoms, 1,024 k-points) on 4 vCPUs (AMD EPYC), summing to 2.9 min.", "r²SCAN+rVV10 single point, 5 runs: from 8 s (8 atoms, 300 k-points, spin-polarised, light settings) to 7.5 min (64 atoms, 4×4×4 k-mesh, spin-polarised) on 16 vCPUs (AMD EPYC), summing to 11 min.", "r²SCAN+rVV10 relaxation, 6 runs (4 atoms): from 7 s (648 k-points, 4 steps) to 14 s (486 k-points, 9 steps) on 4 vCPUs (AMD EPYC), summing to 64 s.", "r²SCAN+rVV10 relaxation, 12 runs: from 10 s (8 atoms, 288 k-points, 6 steps) to 7.1 min (64 atoms, 3×3×3 k-mesh, spin-polarised, 4 steps) on 16 vCPUs (AMD EPYC), summing to 14 min.", "r²SCAN+rVV10 relaxation, 6 runs (4 atoms): from 12 s (648 k-points, 3 steps) to 3.6 min (486 k-points, spin-polarised, 12 steps) on 16 vCPUs (AMD EPYC), summing to 9.6 min.", "r²SCAN+rVV10 single point with band energies (4 atoms, 800 k-points, bands at 248 k-points): 7 s on 4 vCPUs (AMD EPYC).", "The learned potential PET-OMat, relaxations of the shaken end members, with the choice of their supercell (64 atoms): 41 s on 4 vCPUs (AMD EPYC).", "icet and the learned potential PET-OMat, search for a special quasirandom structure, and its relaxation to start DFT from (64 atoms): 26 s on 4 vCPUs (AMD EPYC).", "r²SCAN+rVV10 relaxation, unconverged (64 atoms, 3×3×3 k-mesh, 6 steps): 5.8 min on 16 vCPUs (AMD EPYC).", "Together these used 11 vCPU-hours.", "Its runs, timed or not, include those on its pure end members."]}}